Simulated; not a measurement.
{"formula": "Ag3NbSe2S2", "space_group": "Cmm2", "property": "infrared spectrum", "method": {"name": "r²SCAN+rVV10, from the harmonic vibrations at Γ and the Born charges, with the response to a field in r²SCAN", "program": "dft", "known_error": "In our tests of r²SCAN on 200 measured infrared and Raman lines of 41 crystals, half of the frequencies were within 1.6% and nine in ten within 7%, soft ones worst, but no intensity was compared with a measurement."}, "notes": ["By symmetry, the optical modes are 3A2, seen in Raman spectra alone; and 6A1 + 6B1 + 6B2, seen in both Raman and infrared spectra.", "Only a few kinds of bond are examined in naming a mode's motion, so it may also stretch others.", "The lines are at their harmonic, transverse frequencies. Stability away from Γ wasn't calculated. Intensities are areas, averaged over directions and for a mole of the formula as it's written. A relative one has the largest as 100, and is null where symmetry forbids the line. Brackets give the direction of the field that is absorbed. Only the main shares of the kinetic energy are given.", "The remaining notes are on the crystal's structure and ground state.", "r²SCAN+rVV10 puts Cu's and Ag's filled d levels too high, so such a compound's gap is typically 0.6 to 1.1 eV too narrow, and can close."], "structure": {"cell": {"a": 8.347, "b": 8.773, "c": 6.051}, "sites": [["Ag", "2a", 0, 0, 0], ["Ag", "4c", 0.25, 0.25, 0.4981], ["Nb", "2a", 0, 0, 0.4995], ["Se", "4d", 0.2452, 0, 0.7348], ["S", "4e", 0, 0.2163, 0.2748]], "relaxed_in": "r²SCAN+rVV10", "starting_structure": "a calculated one from the Open Quantum Materials Database"}, "values": {"infrared_active_lines": 18, "strongest_line_cm-1": 385, "its_intensity_km_per_mol": 191, "total_intensity_km_per_mol": 437, "highest_polar_longitudinal_frequency_cm-1": 396, "lines": [{"frequency_cm-1": 37, "symmetry": "B1 (∥ a)", "relative_intensity": 0, "raman_active": true, "kinetic_energy": "Ag 77%, Se 20%"}, {"frequency_cm-1": 38, "symmetry": "A2", "relative_intensity": null, "raman_active": true, "kinetic_energy": "Ag 81%"}, {"frequency_cm-1": 39, "symmetry": "B2 (∥ b)", "relative_intensity": 0, "raman_active": true, "kinetic_energy": "Ag 87%"}, {"frequency_cm-1": 102, "symmetry": "B1 (∥ a)", "relative_intensity": 0, "raman_active": true, "kinetic_energy": "Ag 93%"}, {"frequency_cm-1": 103, "symmetry": "B2 (∥ b)", "relative_intensity": 0, "raman_active": true, "kinetic_energy": "Ag 86%"}, {"frequency_cm-1": 103, "symmetry": "A1 (∥ c)", "relative_intensity": 0, "raman_active": true, "kinetic_energy": "Ag 90%"}, {"frequency_cm-1": 122, "symmetry": "B1 (∥ a)", "relative_intensity": 3, "raman_active": true, "kinetic_energy": "Se 42%, Ag 36%, Nb 22%"}, {"frequency_cm-1": 125, "symmetry": "A1 (∥ c)", "relative_intensity": 4, "raman_active": true, "kinetic_energy": "Ag 37%, Se 30%, Nb 25%"}, {"frequency_cm-1": 134, "symmetry": "B2 (∥ b)", "relative_intensity": 4, "raman_active": true, "kinetic_energy": "Ag 48%, Nb 31%, S 21%"}, {"frequency_cm-1": 162, "symmetry": "A2", "relative_intensity": null, "raman_active": true, "kinetic_energy": "Se 84%, Ag 16%"}, {"frequency_cm-1": 165, "symmetry": "B1 (∥ a)", "relative_intensity": 0, "raman_active": true, "kinetic_energy": "Se 71%, Ag 27%"}, {"frequency_cm-1": 173, "symmetry": "B2 (∥ b)", "relative_intensity": 0, "raman_active": true, "kinetic_energy": "Se 65%, Ag 18%"}, {"frequency_cm-1": 176, "symmetry": "A1 (∥ c)", "relative_intensity": 0, "raman_active": true, "kinetic_energy": "Se 82%"}, {"frequency_cm-1": 242, "symmetry": "B2 (∥ b)", "relative_intensity": 1, "raman_active": true, "kinetic_energy": "S 86%"}, {"frequency_cm-1": 249, "symmetry": "A1 (∥ c)", "relative_intensity": 5, "raman_active": true, "kinetic_energy": "Se 53%, S 23%, Nb 20%", "motion": "stretches Nb–Se"}, {"frequency_cm-1": 250, "symmetry": "B1 (∥ a)", "relative_intensity": 2, "raman_active": true, "kinetic_energy": "S 64%, Se 17%"}, {"frequency_cm-1": 258, "symmetry": "A2", "relative_intensity": null, "raman_active": true, "kinetic_energy": "S 94%"}, {"frequency_cm-1": 277, "symmetry": "A1 (∥ c)", "relative_intensity": 9, "raman_active": true, "kinetic_energy": "S 78%"}, {"frequency_cm-1": 290, "symmetry": "B1 (∥ a)", "relative_intensity": 41, "raman_active": true, "kinetic_energy": "Nb 54%, Se 24%, S 20%", "motion": "stretches Nb–Se"}, {"frequency_cm-1": 385, "symmetry": "B2 (∥ b)", "relative_intensity": 100, "raman_active": true, "kinetic_energy": "S 65%, Nb 33%", "motion": "stretches Nb–S"}, {"frequency_cm-1": 386, "symmetry": "A1 (∥ c)", "relative_intensity": 58, "raman_active": true, "kinetic_energy": "S 79%, Nb 20%", "motion": "stretches Nb–S"}]}, "ground_state": {"method": "r²SCAN+rVV10", "program": "dft", "energy_above_hull_meV_per_atom": 60, "magnetic_order": "none"}, "notes_on_the_results": {"notes": ["The Born charges, as means over directions and each element's atoms, are 0.41 for Ag, 1.97 for Nb, −0.76 for Se and −0.85 for S. A line's dipole needn't follow from the mean Born charges, since their principal values run from −1.61 to −0.28 for Se and from −1.88 to −0.29 for S."]}, "run_times": {"this_property": ["r²SCAN+rVV10 finite-difference Γ-point phonons with their ground state (8 atoms, 105 k-points): 76 s on 16 vCPUs (AMD EPYC).", "r²SCAN DFPT permittivity and Born charges with their ground state (8 atoms, 105 k-points, further k-points of its own for the field's response): 22 s on 16 vCPUs (AMD EPYC).", "Together these used 26 vCPU-minutes."]}}